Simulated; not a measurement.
{"formula": "CaCuBi", "space_group": "P6_3/mmc", "property": "vacancy", "of": {"defect": "Ca vacancy", "charge": 0}, "method": {"name": "r²SCAN+rVV10 supercell, relaxed in a fixed cell", "program": "dft", "known_error": "In 25 pure metals the vacancy's energy was 0.3 eV from the measured one on average and up to 1.1 eV off; no alloy or metallic compound was checked, and of magnetic compounds only two oxides, whose O vacancies were 0.3 and 0.9 eV too high."}, "notes": ["The values leave out spin–orbit coupling."], "caution": "The crystal's structure or ground state is in some doubt; see the notes after the results.", "values": {"formation_energy_with_its_atom_put_in_its_element_eV": null, "element_as": null, "change_of_net_moment_muB": null}, "structure": {"cell": {"a": 4.538, "c": 8.198}, "sites": [["Ca", "2a", 0, 0, 0], ["Cu", "2c", "1/3", "2/3", 0.25], ["Bi", "2d", "1/3", "2/3", 0.75]], "relaxed_in": "r²SCAN+rVV10", "starting_structure": "a calculated one from the Materials Project"}, "ground_state": {"method": "r²SCAN+rVV10", "program": "dft", "energy_above_hull_meV_per_atom": 53, "magnetic_order": "none"}, "notes_on_the_results": {"notes": ["Its energy isn't settled. It seems to shift the Fermi level of so small a supercell, which can make its energy far too high. In a supercell of 48 atoms that repeats every 11.4 Å, the calculation gave 2.99 eV for the vacancy, against fcc Ca (space group Fm-3m). A lone vacancy's energy in this crystal may be very different, so nothing here counts as a value. A learned potential (PET-OMat) finds the crystal itself ready to distort, which may be its own error, so DFT started from the undistorted crystal. Other minima weren't looked for, and one may be lower.", "The remaining notes are on the crystal's structure and ground state.", "The ground state's bands, in r²SCAN+rVV10, touch or overlap only slightly, and that functional can close a real gap.", "Spin–orbit coupling takes the ground state's density of states at the Fermi level from 0.03 to 0.06 per eV per atom."]}, "run_times": {"this_property": ["The learned potential PET-OMat, relaxations of a supercell with a vacancy (47 atoms, 1 defect position): 23 s on 16 vCPUs (AMD EPYC).", "r²SCAN+rVV10 relaxation in a fixed cell, 2 runs (16 k-points, 4 steps): 50 s (48 atoms) and 61 s (47 atoms) on 16 vCPUs (Intel Xeon).", "r²SCAN+rVV10 single point, 3 runs (47 atoms): from 33 s (16 k-points, spin-polarised) to 2.1 min (5×5×5 k-mesh) on 16 vCPUs, summing to 3.7 min.", "r²SCAN+rVV10 single point, 2 runs (6 atoms): 8 s (128 k-points) and 26 s (1,000 k-points) on 4 vCPUs (Intel Xeon).", "Together these used 97 vCPU-minutes.", "Its runs, timed or not, include those on the perfect crystal, but not any shared ones behind its element's energy."]}}